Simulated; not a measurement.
{"formula": "Mg2AuGaSe4", "space_group": "I-42m", "property": "band gap", "method": {"name": "HSE06, without phonons or spin–orbit coupling, but for the values that name the coupling", "program": "dft", "known_error": "In our tests on 150 semiconductors to which it gave 1 to 4 eV, HSE06 missed the measured gap by 0.3 eV on average, and was up to about 1 eV too narrow in ionic ones."}, "notes": ["The change that spin–orbit coupling makes to the gap is from HSE06 made self-consistent with it.", "In our tests on 16 gaps under 4 eV, HSE06 with the coupling was 0.2 eV narrower than measured on average, and it can be 1 eV narrower in an ionic crystal."], "values": {"band_gap_eV": 1.91, "gap_type": "direct", "valence_top_at": "Γ", "conduction_bottom_at": "Γ", "least_direct_gap_eV": 1.91, "band_gap_with_spin_orbit_eV": 1.83, "least_direct_gap_with_spin_orbit_eV": 1.83}, "structure": {"cell": {"a": 5.939, "c": 11.346}, "sites": [["Mg", "4d", 0, 0.5, 0.25], ["Au", "2a", 0, 0, 0], ["Ga", "2b", 0, 0, 0.5], ["Se", "8i", 0.2343, 0.2343, 0.3778]], "relaxed_in": "r²SCAN+rVV10", "starting_structure": "a calculated one from the Alexandria database"}, "ground_state": {"method": "r²SCAN+rVV10", "program": "dft", "energy_above_hull_meV_per_atom": 77, "band_gap_eV": 1.36, "band_gap_with_spin_orbit_eV": 1.29, "magnetic_order": "none"}, "run_times": {"this_property": ["HSE06 single point with band energies (8 atoms, 75 k-points, bands at 6 k-points): 39 s on 16 vCPUs (AMD EPYC).", "HSE06 single point (8 atoms, 16 k-points): 10 s on 16 vCPUs (AMD EPYC).", "HSE06+SOC single point (8 atoms, 16 k-points): 61 s on 16 vCPUs (AMD EPYC).", "Together these used 29 vCPU-minutes."]}}